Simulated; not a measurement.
{"formula": "LiCoAs", "space_group": "P4/nmm", "property": "orbital make-up of the electronic states", "method": {"name": "r²SCAN, with Löwdin's projections of the states", "program": "our DFT code", "known_error": "In our tests on 61 crystals, our DFT code and VASP agreed within 0.05 eV on a centre and 1 point on a share nine times in ten, but another choice of orbitals often changes a share by 10 to 60% of itself, and typically moves a centre by 0.1 eV, or by 0.3 for an early metal's d and 0.7 for a metal's p."}, "notes": ["Our DFT code projects the states on free atoms' orbitals, made orthogonal by Löwdin's method, and our own script averages over energy, so counts and shares are approximate.", "A shell's centre is the mean energy of the middle 80% of its filled states, over all its element's atoms, and its marks are the means around their 10% and 90% points. Its count includes its share of the bonds, so a formally empty shell has one too.", "Energies are from the Fermi level, and states are counted down to −12 eV, or −17 for As 4s and As 4p. A shell may have gaps between its marks, so its centre is a mean and needn't be a level. Weight in a distant band can pull a mark far out, and the centre too.", "Densities of states are of both spins, and are converged to about 5%, except beside narrow peaks and in dips. Those at the Fermi level are averaged over about 0.1 eV, so beside a steep edge they take in its tail.", "The rest of the states lies in shells that aren't named, such as most elements' outer s, or in no orbital, as between the atoms. Most metals' empty p shells aren't projected on, so their neighbours' counts and shares take in part of that weight.", "The remaining notes are on the crystal's structure and ground state.", "r²SCAN can give a metal moments that are too large, or that the real one lacks, and can choose the wrong order."], "caution": "The crystal's structure or ground state is in some doubt; see the notes after the results.", "values": {"filled_shells": {"Co 3d": {"electrons_per_atom": 8.0, "centre_eV": -2.19, "lower_mark_eV": -4.3, "upper_mark_eV": -0.8}, "As 4s": {"electrons_per_atom": 1.7, "centre_eV": -11.94, "lower_mark_eV": -12.8, "upper_mark_eV": -8.2}, "As 4p": {"electrons_per_atom": 4.0, "centre_eV": -4.08, "lower_mark_eV": -5.8, "upper_mark_eV": -1.5}}, "states_at_the_fermi_level_per_eV_per_atom": 0.54, "mean_states_per_eV_per_atom_in_ranges_from_the_fermi_level": {"−1.5 to 0 eV": 0.76, "−0.3 to 0 eV": 0.47, "0 to 0.3 eV": 0.62, "0 to 1.5 eV": 0.54}, "shares_at_the_fermi_level_percent": {"Co 3d": 57, "As 4p": 30, "As 4s": 1, "the rest": 11}, "states_at_the_fermi_level_per_eV_per_atom_of_its_element": {"Co 3d": 0.92, "As 4s": 0.023, "As 4p": 0.48}}, "structure": {"origin_choice": 2, "cell": {"a": 3.782, "c": 6.019}, "sites": [["Li", "2c", 0.25, 0.25, 0.3297], ["Co", "2a", 0.75, 0.25, 0], ["As", "2c", 0.25, 0.25, 0.7755]], "relaxed_in": "r²SCAN", "starting_structure": "a calculated one from the Materials Project"}, "ground_state": {"method": "r²SCAN", "program": "our DFT code", "energy_above_hull_meV_per_atom": 0, "magnetic_order": "antiferromagnetic"}, "notes_on_the_results": {"notes": ["Within 1.5 eV of the Fermi level the density of states, per eV and atom and averaged over about 0.1 eV, is highest (1.81) at −1.20 eV. It stays above half of that from −1.73 to −1.02 eV, which reaches beyond those 1.5 eV. Within 1.5 eV of the Fermi level it is lowest (0.26) at the upper end of that range.", "The remaining notes are on the crystal's structure and ground state.", "In its magnetic order, a distortion strains the crystal by up to 1.2%, which is averaged out in the structure that is given."]}, "run_times": {"this_property": ["Our DFT code, r²SCAN single point with density of states (12 atoms, 8×8×8 k-mesh, 14×14×14 k-mesh for the density of states, spin-polarised): 45 s on 16 vCPUs (AMD EPYC)."]}}